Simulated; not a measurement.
{"subject": "a clean grain boundary", "material": "Ta (bcc)", "boundary": "Σ37 (743)[-111] symmetric tilt boundary", "method": "Plane-wave PAW DFT in our DFT code, at 0 K, without vibrations or spin–orbit coupling. The cell is a periodic bicrystal of 70 atoms, with two equivalent boundaries about 13 Å apart. r²SCAN relaxed its atoms (to 0.01 eV/Å, from a shaken start in place of the program's test for saddles) and its third vector, with the other two held at r²SCAN's bulk lattice. The boundary's energy is the bicrystal's excess over the perfect crystal, on the same k-points in the plane. The work of separation is the energy to part one boundary into two faces in the same repeat, so it has no plastic work and no larger reconstruction. The faces are as the cut leaves them, and may keep part of the boundary. r²SCAN relaxed the faces on a coarser mesh, and their energy is on the bicrystal's. The values in PBEsol and RPBE are single points on r²SCAN's structures, scaled evenly to each method's own bulk volume. The bicrystal's mesh has 74 k-points, a Gaussian smearing of 0.15 eV is extrapolated to none, and the smooth cutoff's middle is 450 eV in r²SCAN, 450 eV in PBEsol and 450 eV in RPBE. The search for lower electronic states was on for these energies.", "search": "Potentials only proposed the structures. 1,465 trials, many with annealing, varied the grains' slide and the boundary's number of atoms, in repeats of up to 2 coincidence cells. Most ran on the learned potential NEP89, and the learned potential PET-MAD ranked the best. The first two searches, which were independent, ended on the same energy. r²SCAN relaxed 3 candidates, and this is the lowest that ended soundly, or the simplest within 0.003 J/m² plus 0.7% of it. The cut is the weakest that the potential found among 51 flat and wavy ones, with the two weakest compared in r²SCAN.", "lab_check": "This sort missed its lab check, of clean boundaries in metals. The median of three of our higher-energy boundaries stood for a polycrystal. The energies were measured hot, and ours are at 0 K. Works of separation are unchecked.", "our_tests": "These are of samples from all our crystals. Of 62 boundaries searched again, about three times as long and from other seeds, 4 fell by 3 to 5% in energy and no other by over 1%. In 30, grains 1.7 times as thick changed the energy by 1.3% on average (at most 6.5%), and the excess volume by 0.03 Å (10% of its mean). Relaxing 13 again, with no symmetry and the program's own tolerances and test for saddles, left 12 within 0.5%, while one grain of the other transformed. On six, VASP's r²SCAN was within 3% of our DFT code's in the work of separation, and in the energy within 4%, or 0.003 J/m² for a twin of 0.02.", "doubts": ["Some of these results are doubtful; see the notes after them."], "geometry": {"relation": "The upper grain is the lower one turned by 180° about the boundary's normal.", "disorientation_deg": 50.6, "lower_grain's_directions": {"x": "[-111]", "y": "[1 -10 11]"}, "r²SCAN_lattice_constants_A": [3.305, 3.305, 3.305], "in_series": ["symmetric tilt about [-111], at 50.6° (the tilt angle, which is 0° on (110))"]}, "boundary_energy_J_m2": {"r²SCAN": 0.862, "PBEsol": 0.898, "RPBE": 0.803}, "work_of_separation_J_m2": {"r²SCAN": 4.98, "PBEsol": 5.06, "RPBE": 4.3}, "agreement": "The methods agree on the sign of the boundary's energy, and span 11% of r²SCAN's value. The methods agree on the sign of the work of separation, and span 15% of r²SCAN's value.", "r²SCAN_plain_faces": {"about": "r²SCAN relaxed the perfect crystal's slab, 14 Å thick or more and in its smallest repeat, at the flat cut on this plane that the potential found weakest. Where the grains' planes differ, it's the mean of their two slabs. The work to those faces is the work of that cleaving less the boundary's energy.", "work_of_cleaving_the_perfect_crystal_J_m2": 5.78, "work_of_separation_to_those_faces_J_m2": 4.92}, "r²SCAN_form": {"about": "A bond joins atoms within 3.99 Å. An atom is disturbed if its nearest shells, of twelve or more atoms, lie, as a root mean square, over a tenth of the shortest bond from their places in either grain. A hole's radius is the distance from its middle to the nearest nucleus. Counts are for one boundary.", "excess_volume_A3_per_A2": 0.05, "repeat_in_coincidence_cells": 1, "repeat's_area_A2": 47.0, "the_boundary's_plane_is": "no mirror or glide plane", "disturbed_atoms_per_nm2": 36.2, "net_bonds_missing_per_nm2": 0.0, "bonds_cut_in_separation_per_nm2": 59.6, "shortest_distances_A": {"bicrystal": {"Ta–Ta": 2.73}, "bulk": {"Ta–Ta": 2.86}}, "roomiest_hole's_radius_A": {"bicrystal": 2.03, "bulk": 1.85}}, "r²SCAN_sites": {"about": "The 12 most disturbed of the boundary's unlike sites, and then the bulk's.", "columns": ["element", "height_over_the_boundary_A", "in_each_repeat", "bonds", "shortest_bond_A", "mean_bond_A", "voronoi_volume_A3", "bader_charge_e"], "rows": [["Ta", -0.02, 1, 13, 2.73, 3.01, 17.7, -0.09], ["Ta", 0.27, 1, 15, 2.78, 3.2, 19.6, 0.06], ["Ta", -2.49, 1, 14, 2.73, 3.07, 17.6, -0.06], ["Ta", 0.14, 1, 14, 2.81, 3.07, 18.4, 0.04], ["Ta", 0.14, 1, 14, 2.8, 3.05, 18.1, 0.02], ["Ta", 1.48, 1, 14, 2.81, 3.07, 18.3, 0.01], ["Ta", -2.63, 1, 14, 2.78, 3.12, 19.3, 0.06], ["Ta", 1.55, 1, 14, 2.86, 3.09, 18.6, 0.03], ["Ta", 1.42, 1, 14, 2.77, 3.05, 18.0, 0.03], ["Ta", -5.02, 1, 13, 2.73, 3.01, 17.9, -0.07], ["Ta", 2.56, 1, 14, 2.73, 3.09, 18.1, -0.08], ["Ta", -5.52, 1, 15, 2.78, 3.17, 18.9, 0.03], ["Ta", "bulk", null, 14, 2.86, 3.05, 18.0, 0.0]]}, "r²SCAN_other_forms": [{"repeat_in_coincidence_cells": 1, "boundary_energy_J_m2": 0.892, "excess_volume_A3_per_A2": 0.05}, {"repeat_in_coincidence_cells": 1, "boundary_energy_J_m2": 0.913, "excess_volume_A3_per_A2": 0.06}], "r²SCAN_structure": {"about": "The relaxed bicrystal, in Cartesian Å. One boundary lies at z = 13.49, and the other at about 0.", "cell": [[2.862, 0.0, 0.0], [-0.954, 16.414, 0.0], [0.0, 0.0, 26.988]], "atoms": ["Ta 1.58 10.24 0.14", "Ta 1.51 5.59 0.14", "Ta 1.13 0.93 0.27", "Ta 0.15 12.59 1.42", "Ta 0.12 7.98 1.48", "Ta 0.06 3.32 1.55", "Ta -0.58 15.06 2.56", "Ta 2.18 10.39 2.89", "Ta 2.09 5.71 2.89", "Ta 2.03 1.08 3.13", "Ta 1.27 12.82 4.09", "Ta 1.18 8.14 4.18", "Ta 1.09 3.47 4.27", "Ta 0.32 15.23 5.20", "Ta 0.28 10.59 5.53", "Ta 0.17 5.90 5.54", "Ta 0.11 1.25 5.85", "Ta -0.63 13.01 6.79", "Ta 2.14 8.33 6.88", "Ta 2.04 3.67 6.95", "Ta 1.29 15.38 7.97", "Ta 1.25 10.75 8.21", "Ta 1.14 6.07 8.22", "Ta 1.00 1.41 8.48", "Ta 0.33 13.12 9.52", "Ta 0.25 8.46 9.56", "Ta 0.17 3.83 9.61", "Ta -0.50 15.45 10.86", "Ta 2.12 6.18 10.91", "Ta 2.21 10.83 10.92", "Ta 2.03 1.50 11.00", "Ta 1.17 3.92 12.21", "Ta 1.21 8.50 12.23", "Ta 1.31 13.13 12.23", "Ta 0.50 1.54 13.47", "Ta 0.32 6.18 13.63", "Ta 0.40 10.82 13.64", "Ta 0.78 15.48 13.76", "Ta 1.76 3.82 14.92", "Ta 1.79 8.44 14.97", "Ta 1.85 13.10 15.04", "Ta 2.49 1.35 16.05", "Ta -0.28 6.02 16.38", "Ta -0.18 10.70 16.38", "Ta -0.12 15.33 16.62", "Ta 0.64 3.60 17.59", "Ta 0.73 8.27 17.68", "Ta 0.81 12.94 17.77", "Ta 1.59 1.19 18.69", "Ta 1.63 5.82 19.03", "Ta 1.74 10.51 19.04", "Ta 1.80 15.16 19.34", "Ta 2.54 3.40 20.28", "Ta -0.24 8.09 20.37", "Ta -0.13 12.75 20.45", "Ta 0.62 1.03 21.47", "Ta 0.66 5.67 21.70", "Ta 0.77 10.34 21.71", "Ta 0.91 15.01 21.97", "Ta 1.57 3.30 23.01", "Ta 1.66 7.96 23.06", "Ta 1.74 12.58 23.10", "Ta 2.41 0.96 24.35", "Ta -0.22 10.23 24.41", "Ta -0.30 5.58 24.41", "Ta -0.12 14.92 24.50", "Ta 0.74 12.50 25.70", "Ta 0.70 7.92 25.72", "Ta 0.59 3.28 25.72", "Ta 1.41 14.88 26.97"]}, "notes_on_the_results": {"doubts": ["With all its atoms free, the cleaved cell's thin grains or its second boundary changed, and r²SCAN's work of separation was 4.36 J/m². So the half of it around that boundary was held, which can leave the work a few per cent high.", "On the final mesh the cleaved cell has a force of 0.7 eV/Å left, counting its held atoms.", "The grains are distorted even in their middles (an atom's neighbours lie up to 0.29 Å from their places), so the two boundaries interact. ", "Its other forms may differ from it only in their grains' thickness.", "In r²SCAN the cleaved cell is spin-polarised."]}, "run_times": ["search for the boundary's low forms, on the learned potential NEP89 (in LAMMPS) and the learned potential PET-MAD, 2 runs: 255 to 290 s each on 16 vCPUs (AMD EPYC).", "r²SCAN relaxation of the bulk, in our DFT code (1 atoms): 16 s on 16 vCPUs (AMD EPYC).", "r²SCAN relaxation of one form of the boundary, with single points of it and of the perfect crystal, in our DFT code, 3 runs (70 to 76 atoms): 939 to 1,076 s each on 16 vCPUs (AMD EPYC, AMD EPYC 9755, Intel Xeon).", "r²SCAN single points of the bicrystal and the perfect crystal, in our DFT code, 3 runs (70 to 76 atoms): 1,605 to 2,176 s each on 16 vCPUs (AMD EPYC, Intel Xeon).", "search for the weakest cut, on the learned potential PET-MAD, 2 runs (70 atoms): 61 to 75 s each on 16 vCPUs (AMD EPYC).", "r²SCAN relaxation and single point of the cleaved cell, in our DFT code, 3 runs (37 to 70 atoms): 3,683 to 9,549 s each on 16 vCPUs (AMD EPYC, Intel Xeon).", "r²SCAN relaxation and single point of the cleaved cell, in our DFT code, 2 runs (70 atoms): 94 to 114 s each on one H100.", "PBEsol relaxation of the bulk, in our DFT code (1 atoms): 15 s on 16 vCPUs (AMD EPYC).", "PBEsol single points of the bicrystal and the perfect crystal, in our DFT code (70 atoms): 1,322 s on 16 vCPUs (Intel Xeon).", "PBEsol single point of the cleaved cell, in our DFT code (70 atoms): 848 s on 16 vCPUs (Intel Xeon).", "RPBE relaxation of the bulk, in our DFT code (1 atoms): 19 s on 16 vCPUs (AMD EPYC).", "RPBE single points of the bicrystal and the perfect crystal, in our DFT code (70 atoms): 1,117 s on 16 vCPUs (Intel Xeon).", "RPBE single point of the cleaved cell, in our DFT code (70 atoms): 929 s on 16 vCPUs (AMD EPYC).", "search for the perfect crystal's weakest flat cut, on the learned potential PET-MAD (37 atoms): 40 s on 8 vCPUs (AMD EPYC)."]}